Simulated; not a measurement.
{"film": "amorphous In–Ga–Zn oxide (In:Ga:Zn = 5:1:6)", "defect": "one H in an oxygen vacancy", "method": "Plane-wave PAW DFT in VASP 6.6.1, with the potentials In_d, Ga_d_GW, Zn, O and H, at 450 eV, in a periodic amorphous cell of about 72 metal atoms, made self-consistent at the one k-point (¼, ¼, ¼). Each run begins with a rough one in PBEsol, which in a charged cell gives a BRMIX warning, as it starts from neutral atoms. Every run is a single point at a structure that r²SCAN relaxed in our DFT code, in a cell that a learned potential had quenched. A defect's structure is a minimum from a search about one site. It needn't be the lowest there, nor its charge the stable one. The cell has one defect for about 100 O, and a uniform background cancels any charge. Its O are matched to the perfect film's by the least movement, which also names any vacant site, and a distance from the defect is from the nearest of that site and its H. r²SCAN and LAK are meta-GGAs, and HSE06 is a screened hybrid. A quadrupole coupling, as NMR sees it, is C_Q = eQV_zz/h, where V_zz is the largest principal value in size of the electric field gradient at the nucleus, with the atoms at rest and no spin. η is that tensor's asymmetry, from 0 to 1, and near 1 the sign of C_Q means little. Q is 2.85783 for ²H, −25.58 for ¹⁷O, 772 for ¹¹⁵In, 107 for ⁷¹Ga and 122 for ⁶⁷Zn, in mb (Pyykkö, Mol. Phys. 116, 1328, 2018), the last good to 8%. The cores are frozen, so their polarisation is left out. The atoms described are any H, any hydroxyl's O, the nearest metal to any H on metal and, where electrons are trapped, the nearby metal or pair of metals whose spheres gain most s electrons in r²SCAN. Beside an H, those must also match the metals that hold the electrons in our DFT code. If that leaves no O or no metal, the most changed one is added, which is that within 4 Å whose 1s level the defect moves most, up or down. In, Ga and Zn count as bonded to O within 2.65, 2.35 and 2.5 Å, and to H within 2.45, 2.2 and 2.25, and H to O within 1.3.", "film's_making": "The film is modelled by 7 cubic, periodic and stoichiometric cells of 162 atoms, with no surface and no hydrogen of their own. A learned potential cooled each from a melt, at 10 K/ps from 1,900 to 700 K, at no pressure. 1 more of this film's cells was dropped for beginning to crystallise. r²SCAN relaxed the cells to zero pressure, though a cube keeps a shear stress of about 1 GPa, and aged them: it put a vacancy (neutral, and +2) or a proton at each O, or a hydride beside each metal atom, relaxed, undid that and relaxed again, and kept any form that was over 0.04 eV lower with no O–O or metal–metal bond. A wider search can still find lower ones. A sputtered or ALD film isn't made so, and its structure may differ.", "known_errors": "Against PySCF's r²SCAN with all electrons in 11 small molecules, the gradients at In, Ga and Zn were on average 10 to 12% too small with the usual potentials, and 2 to 4% with semicore ones, which free the next s and p shells. With either they were about 4% too small at O, and 3% too large at H. In four cells of amorphous InGaZnO₄, semicore potentials raised In's by 10%, Ga's by 9% and Zn's by 4%. No value here is corrected for that. In five defects' cells with the usual potentials, a cutoff of 600 eV or four k-points moved an element's in r²SCAN by under 1% on average. No larger cell was tried, and no second code has repeated a film.", "lab_check": "Against seven measured couplings of Zn, Ga and O in crystalline oxides and hydroxides, r²SCAN's median miss was 20%, which misses our bar of 15%, LAK's 20% and HSE06's 18%. r²SCAN's were 20 to 26% too small at three Ga, 43% at the one Zn, and up to 17% too large at three O. With semicore potentials, which we tried afterwards, its median miss was 18%. We found none at In or H, or in a film.", "series": "Quadrupole couplings: single H atoms in oxygen vacancies in amorphous In–Ga–Zn oxide (In:Ga:Zn = 5:1:6)", "cell": {"name": "cell 2, site 145", "atoms_with_no_defect": "In30 Ga6 Zn36 O90", "side_Å": 12.76, "film's_density_g/cm³": 6.14}, "charge": "+1", "hydrogen_is": "H on metal", "metals_about_the_vacant_site_in_the_perfect_film": "In3", "atoms_within_4_Å_of_the_defect_or_described_below,_by_their_numbers_in_this_cell,_xyz_in_Å": "the vacant site: 0.46 0.02 -0.28; H 161: 0.00 0.00 0.00; In 3: 0.34 0.72 1.67; In 2: -1.35 -1.05 -1.27; O 141: 0.38 -1.38 -2.33; In 23: -0.19 2.20 -1.46; O 102: 0.06 2.65 0.54; O 115: -0.99 -2.64 0.18; O 118: -1.63 0.94 -2.14; O 103: 1.70 1.62 -2.33; O 79: 2.40 1.19 1.52; In 8: 2.35 -0.62 -2.44; O 119: 0.46 -1.36 2.63; O 122: -1.70 0.68 2.45; O 78: -3.03 -0.67 -0.03; In 21: 0.86 -2.97 1.13; Zn 39: 3.63 -0.21 0.92; Zn 44: -3.18 0.86 1.14; O 149: 4.00 -0.24 -1.04; O 85: 2.85 -2.22 1.55; Zn 41: -2.82 -2.45 0.87; In 17: 2.01 3.29 1.36", "about_this_form": ["A wider search in r²SCAN has since found a lower form at this site and charge."], "nuclei": [{"nucleus": "²H of atom 161", "is": "an H on metal", "neighbours_(and_how_many_O_each_metal_has)": "In at 1.85 Å (5 O), In at 2.13 Å (5 O); nearest O at 2.71 and 2.74 Å", "C_Q_MHz": {"r²SCAN": 0.052, "LAK": 0.055, "HSE06": 0.054}, "η": {"r²SCAN": 0.1, "LAK": 0.1, "HSE06": 0.09}}, {"nucleus": "¹⁷O of atom 118", "is": "the most changed O within 4 Å", "neighbours_(and_how_many_O_each_metal_has)": "Ga at 1.85 Å (4 O), In at 2.03 Å (5 O), In at 2.18 Å (5 O)", "from_the_defect_Å": 2.85, "in_the_perfect_film": "Ga at 1.83 Å (4 O), In at 2.07 Å (5 O), In at 2.19 Å (6 O)", "moved_from_there_Å": 0.06, "in_the_perfect_film_in_r²SCAN": {"C_Q_MHz": 4.65, "η": 0.68}, "C_Q_MHz": {"r²SCAN": 5.3, "LAK": 4.95, "HSE06": 5.54}, "η": {"r²SCAN": 0.29, "LAK": 0.31, "HSE06": 0.27}}, {"nucleus": "¹¹⁵In of atom 3", "is": "the nearest metal to an H on metal", "neighbours": "O at 2.12, 2.18, 2.24, 2.26 and 2.30 Å; H at 1.85 Å; nearest metal In at 3.09 Å", "from_the_defect_Å": 1.85, "in_the_perfect_film": "O at 2.14, 2.14, 2.21, 2.21, 2.23 and 2.30 Å; nearest metal In at 3.08 Å", "moved_from_there_Å": 0.15, "in_the_perfect_film_in_r²SCAN": {"C_Q_MHz": 95, "η": 0.88}, "C_Q_MHz": {"r²SCAN": 199, "LAK": 196, "HSE06": 209}, "η": {"r²SCAN": 0.22, "LAK": 0.22, "HSE06": 0.22}}], "other_atoms_within_4_Å": {"columns": "the atom (and its neighbours), its distance from the defect in Å, C_Q in MHz in the perfect film in r²SCAN, the same here in r²SCAN, LAK and HSE06, and η here in r²SCAN", "rows": ["In 2 (5 O and 1 H, was 6 O) 2.13 221 290 288 307 0.92", "O 141 (In2Zn) 2.49 4.10 -4.95 -4.68 -5.24 0.83", "In 23 (5 O) 2.56 210 -235 -232 -246 0.41", "O 102 (In4) 2.71 1.82 2.43 2.21 2.63 0.39", "O 115 (In2Zn2) 2.82 -1.47 -1.80 -1.61 -1.98 0.44", "O 103 (In2GaZn) 2.88 2.86 -2.86 -2.72 -3.02 0.78", "O 79 (In2Zn) 2.89 4.72 4.78 4.36 5.09 0.60", "In 8 (6 O, was 5 O) 2.94 -217 -197 -195 -209 0.35", "O 119 (In4) 3.00 1.36 -1.62 -1.46 -1.80 0.51", "O 122 (In2GaZn) 3.06 -1.28 -1.25 -1.28 -1.25 0.63", "O 78 (In2Zn2) 3.10 -1.31 -1.27 -1.17 -1.35 0.46", "In 21 (5 O) 3.29 -147 -124 -121 -132 0.78", "Zn 39 (4 O) 3.39 26.2 24.9 25.4 25.3 0.29", "Zn 44 (4 O) 3.49 -12.2 -12.4 -12.4 -13.0 0.37", "O 149 (InZn3) 3.63 1.40 1.43 1.41 1.48 0.63", "O 85 (In3Zn) 3.74 -1.68 1.99 1.85 -2.14 0.98", "Zn 41 (4 O) 3.84 17.2 16.3 16.6 16.8 0.75", "In 17 (5 O) 3.97 173 157 156 168 0.40"]}, "run_times": ["r²SCAN ground state, with core levels and field gradients, in VASP, 2 runs (162 atoms): 599 to 1,227 s each on 16 vCPUs (AMD EPYC).", "LAK ground state, with core levels and field gradients, in VASP (162 atoms): 737 s on 16 vCPUs (Intel Xeon).", "HSE06 ground state, with core levels and field gradients, in VASP (162 atoms): 3,224 s on 16 vCPUs (AMD EPYC)."]}